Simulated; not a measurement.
{"formula": "C10H21NO7", "space_group": "P2_1", "property": "orbital make-up of the electronic states", "method": {"name": "r²SCAN+rVV10, with Löwdin's projections of the states", "program": "our DFT code", "known_error": "In our tests on 61 crystals, our DFT code and VASP agreed within 0.05 eV on a centre and 1 point on a share nine times in ten, but another choice of orbitals often changes a share by 10 to 60% of itself, and typically moves a centre by 0.1 eV, or by 0.3 for an early metal's d and 0.7 for a metal's p."}, "notes": ["Our DFT code projects the states on free atoms' orbitals, made orthogonal by Löwdin's method, and our own script averages over energy, so counts and shares are approximate.", "A shell's centre is the mean energy of the middle 80% of its filled states, over all its element's atoms, and its marks are the means around their 10% and 90% points. Its count includes its share of the bonds, so a formally empty shell has one too.", "What a shell has below the lowest energy that is counted, as in the 2s bands of N, O and F, is left out, so its count can be short.", "Energies are from the valence-band top, and states are counted down to −12 eV. A shell may have gaps between its marks, so its centre is a mean and needn't be a level. Weight in a distant band can pull a mark far out, and the centre too.", "The shares of the highest filled and the lowest empty state are means over any states that are degenerate with them. Those within 0.3 eV can differ, since a flatter band nearby can outweigh that state.", "The rest of the states lies in shells that aren't named, such as most elements' outer s, or in no orbital, as between the atoms.", "The remaining notes are on the crystal's structure and ground state.", "In a crystal of molecules, the gap in r²SCAN+rVV10 was typically 35 to 45% narrower than by G₀W₀ in our tests."], "structure": {"cell": {"a": 4.666, "b": 21.974, "c": 5.985, "beta": 89.92}, "sites": [["C", "2a", -0.0184, 0, 0.3198], ["C", "2a", 0.0997, 0.0541, 0.1902], ["C", "2a", 0.2013, 0.2672, 0.6008], ["C", "2a", 0.1974, 0.361, 0.3616], ["C", "2a", 0.2532, 0.0341, -0.0225], ["C", "2a", 0.3165, 0.148, 0.3409], ["C", "2a", 0.3562, 0.211, 0.6892], ["C", "2a", 0.3867, 0.3136, 0.4779], ["C", "2a", 0.3688, 0.4088, 0.2361], ["C", "2a", 0.5225, 0.1737, 0.5131], ["H", "2a", 0.0364, 0.252, 0.4847], ["H", "2a", 0.074, 0.5855, 0.8514], ["H", "2a", 0.1003, 0.3157, 0.0836], ["H", "2a", 0.0673, 0.3839, 0.4887], ["H", "2a", 0.1251, 0.515, 0.5272], ["H", "2a", 0.1142, 0.8128, 0.2639], ["H", "2a", 0.0998, 0.014, 0.8609], ["H", "2a", 0.1708, 0.4744, 0.7819], ["H", "2a", 0.147, 0.177, 0.9507], ["H", "2a", 0.1556, 0.9687, 0.3635], ["H", "2a", 0.1466, 0.6423, 0.3235], ["H", "2a", 0.2194, 0.442, 0.1662], ["H", "2a", 0.3563, 0.0724, 0.8945], ["H", "2a", 0.2963, 0.866, 0.8859], ["H", "2a", 0.4212, 0.0652, 0.4449], ["H", "2a", 0.3312, 0.7036, 0.5795], ["H", "2a", 0.4125, -0.0006, 0.0171], ["H", "2a", 0.5123, 0.2249, 0.8168], ["H", "2a", 0.519, 0.2912, 0.3514], ["H", "2a", 0.4746, 0.3553, 0.7636], ["H", "2a", 0.4875, 0.9326, 0.6485], ["O", "2a", -0.0007, 0.8316, 0.7845], ["O", "2a", 0.0706, 0.2966, 0.7879], ["O", "2a", 0.1511, 0.1714, 0.7868], ["O", "2a", 0.179, 0.1834, 0.2192], ["O", "2a", 0.3262, 0.6257, 0.3853], ["O", "2a", 0.4218, 0.8435, 0.3722], ["O", "2a", 0.4758, 0.8833, 0.9451], ["N", "2a", 0.2942, 0.0878, 0.3357]], "relaxed_in": "r²SCAN+rVV10", "starting_structure": "a measured one from the Crystallography Open Database"}, "values": {"filled_shells": {"C 2p": {"electrons_per_atom": 2.7, "centre_eV": -4.96, "lower_mark_eV": -8.6, "upper_mark_eV": -1.8}, "H 1s": {"electrons_per_atom": 0.6, "centre_eV": -5.24, "lower_mark_eV": -9.8, "upper_mark_eV": -2.1}, "O 2p": {"electrons_per_atom": 4.7, "centre_eV": -3.51, "lower_mark_eV": -8.0, "upper_mark_eV": -0.5}, "N 2p": {"electrons_per_atom": 3.8, "centre_eV": -5.26, "lower_mark_eV": -9.6, "upper_mark_eV": -0.6}}, "shares_within_0.3_eV_of_the_valence_band_top_percent": {"O 2p": 67, "C 2p": 25, "H 1s": 3, "N 2p": 2, "the rest": 3}, "shares_within_0.3_eV_of_the_conduction_band_bottom_percent": {"C 2p": 49, "O 2p": 16, "N 2p": 14, "H 1s": 10, "the rest": 10}, "shares_of_the_highest_filled_state_percent": {"O 2p": 67, "C 2p": 27, "H 1s": 3, "N 2p": 1, "the rest": 2}, "shares_of_the_lowest_empty_state_percent": {"C 2p": 46, "O 2p": 14, "H 1s": 14, "N 2p": 13, "the rest": 12}}, "ground_state": {"method": "r²SCAN+rVV10", "program": "our DFT code", "energy_above_hull_meV_per_atom": 155, "magnetic_order": "none"}, "notes_on_the_results": {"notes": ["The remaining notes are on the crystal's structure and ground state.", "Its volume ends 7% smaller than in the measured structure from which it began. The calculation leaves out thermal and zero-point expansion."]}, "run_times": {"this_property": ["Our DFT code, r²SCAN+rVV10 single point with density of states (78 atoms, 90 k-points, 360-point k-mesh for the density of states): 6.6 min on 16 vCPUs (Intel Xeon)."]}}